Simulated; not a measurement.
{"material": "amorphous Si₂₂Ge₁₉Te₅₉", "family": "selector and phase-change alloys", "design": {"base": "Te", "second": "Ge", "second_percent": 19, "third": "Si", "third_percent": 22, "fourth": null, "fourth_percent": 0}, "nominal_atomic_percent": {"Ge": 19.0, "Si": 22.0, "Te": 59.0}, "method": "One cell of this glass, which learned potentials quenched from the melt and DFT then relaxed. One cell's values scatter about the glass's. The melts were cooled under a load, which was chosen to bring six trial glasses near their measured densities. So fast a quench leaves more disorder than a real glass has, and the composition may really crystallise or unmix. VASP then calculated the cells in r²SCAN+rVV10 at one k-point, without spin. A cell counts as relaxed if no force is over 0.15 eV/Å. A learned potential proposes how the ions follow a strain or a field, and directions in which it slides are pinned. That can leave one cell's modulus a fifth too high. The moduli are Voigt's averages, an upper bound. Neighbours are counted within 0.4 Å of the sum of their covalent radii but not across four-membered rings, and their means are over the atoms. The mean bond length averages each kind of bond's median. The formation energy is from the elements' crystals and molecules, whose runs had their own cutoff and k-meshes, with no correction. The electrons' responses are plain r²SCAN's. The spectrum is of independent electrons on a finer mesh, with the empty bands raised by HSE06's shift. Tauc's line is fitted where α is 100,000 to 400,000 per cm. The index is at 1550 nm, from that spectrum alone. The index leaves out the defects' absorption, below the Tauc gap or under 0.25 eV in r²SCAN. A nearly gapless cell's index can be a fifth from the others'.", "check_against_measurements": {"summary": "Against measurements on chalcogenide films and glasses, this method's mean error, and its root-mean-square error in a change, were: density 3% low and 4% (32 cases, and 1 with no value); Young's modulus 14% low and 20% (32 cases); index 7% high and 11% (18 cases); dielectric constant κ 4% high and 24% (8 cases, and 2 with no value); Tauc gap 22% low and 29% (27 cases). Over amorphous materials of all sorts, they were 1% high and 2% for 50 bond lengths, and 1% high and 13% for 53 coordination numbers. Between like materials the Tauc gap did no better than predicting no change. There were too few cases to judge dielectric constant κ. No formation energy or thermal conductivity was compared.", "properties": {"density": {"bar": "met", "least_change_taken_as_resolved": "10%"}, "Young's modulus": {"bar": "missed, with an error in a change of 20%, against a bar of 13% and 44% for predicting no change", "least_change_taken_as_resolved": "22%"}, "refractive index": {"bar": "missed, with an error in a change of 11%, against a bar of 3.5% and 22% for predicting no change", "least_change_taken_as_resolved": "13%"}, "mean bond length": {"bar": "missed, with an error in a change of 2.7% among films, against a bar of 2% and 22% for predicting no change", "least_change_taken_as_resolved": "4%"}, "mean coordination number": {"bar": "missed, with an error in a change of 13% (15% among films), against a bar of 10% and 69% for predicting no change", "least_change_taken_as_resolved": "17%"}}, "failed": {"Tauc gap, between like materials": "an error in a change of 29%, against a bar of 9% and 24% for predicting no change"}}, "atoms_in_the_cell": {"Ge": 19, "Si": 22, "Te": 59}, "density_g_per_cm3": 4.569, "youngs_modulus_gpa": 17.503, "mean_coordination": 2.8, "mean_bond_length_angstrom": 2.585, "formation_energy_ev_per_atom": 0.032, "bulk_modulus_gpa": 13.777, "shear_modulus_gpa": 6.793, "failures": [], "structure_from_the_learned_potential": {"cubic_cell_side_angstrom": 15.039, "positions_angstrom": {"Ge": [[4.637, 0.353, 6.639], [7.62, 11.488, 0.22], [3.505, 7.894, 5.145], [11.314, 12.137, 2.664], [3.655, 6.699, 13.841], [8.277, 14.424, 7.887], [0.476, 14.083, 10.943], [12.788, 5.565, 3.079], [8.246, 3.901, 12.891], [4.82, 8.367, 3.001], [7.874, 9.148, 9.198], [1.113, 1.43, 5.385], [1.346, 9.1, 11.821], [4.832, 10.946, 3.122], [3.967, 4.201, 6.301], [7.619, 5.274, 9.436], [12.638, 4.315, 0.995], [2.68, 13.221, 13.848], [0.413, 6.004, 9.249]], "Si": [[7.232, 2.74, 6.809], [11.425, 12.83, 6.338], [9.579, 10.772, 11.952], [1.182, 13.236, 6.168], [5.655, 1.197, 13.51], [0.462, 12.041, 9.467], [3.144, 9.891, 14.701], [11.875, 2.088, 0.603], [14.969, 0.513, 14.602], [12.824, 9.137, 1.516], [0.245, 5.313, 6.082], [14.279, 2.47, 13.554], [2.652, 11.475, 6.405], [6.779, 6.791, 6.172], [5.575, 4.284, 0.334], [14.397, 12.561, 7.43], [7.238, 13.052, 11.512], [10.666, 8.647, 2.387], [3.337, 1.498, 12.954], [9.121, 4.184, 0.118], [10.463, 10.388, 14.135], [0.143, 3.052, 11.537]], "Te": [[7.518, 0.514, 5.613], [13.676, 3.835, 4.81], [2.088, 5.759, 4.396], [9.219, 12.103, 7.318], [4.876, 12.161, 5.511], [6.385, 7.396, 10.59], [11.035, 5.744, 14.624], [14.999, 4.344, 0.037], [5.771, 4.826, 12.916], [2.653, 11.597, 1.444], [5.296, 8.662, 14.914], [8.938, 8.864, 0.467], [5.895, 13.675, 13.67], [1.329, 3.89, 7.888], [3.037, 14.619, 11.3], [14.74, 13.298, 13.394], [5.846, 1.824, 0.897], [14.263, 10.239, 10.717], [14.463, 7.528, 2.561], [9.743, 13.339, 11.644], [9.603, 3.236, 7.499], [1.494, 9.577, 5.298], [2.363, 0.9, 0.237], [2.599, 3.654, 11.815], [1.942, 0.072, 7.663], [12.929, 10.803, 6.362], [13.747, 5.037, 10.945], [8.869, 6.912, 7.567], [2.861, 11.349, 8.952], [13.751, 11.368, 2.244], [12.678, 9.211, 14.011], [7.178, 8.379, 4.28], [1.172, 8.271, 14.379], [10.024, 10.393, 4.036], [3.702, 1.957, 4.616], [14.156, 7.181, 7.339], [9.665, 5.161, 11.191], [5.301, 2.56, 8.39], [9.544, 2.049, 1.475], [3.301, 10.856, 12.327], [6.164, 13.808, 9.342], [2.437, 7.252, 10.319], [7.447, 5.52, 1.435], [6.692, 4.462, 5.015], [10.455, 6.526, 3.72], [9.855, 1.061, 9.169], [3.41, 5.212, 1.053], [6.877, 12.453, 2.547], [7.039, 10.558, 11.836], [10.254, 12.704, 0.276], [12.732, 14.418, 7.79], [0.895, 14.147, 3.904], [11.844, 1.94, 13.137], [14.254, 1.193, 10.121], [11.187, 14.203, 4.201], [7.562, 1.583, 11.906], [4.701, 7.334, 7.51], [13.482, 0.415, 1.62], [10.413, 9.111, 10.343]]}}, "structure_relaxed_by_dft": {"cubic_cell_side_angstrom": 15.128, "positions_angstrom": {"Ge": [[4.657, 0.384, 6.744], [7.608, 11.342, 0.277], [3.471, 7.971, 5.242], [11.359, 12.074, 2.619], [3.65, 6.943, 14.31], [8.329, 14.525, 7.861], [0.472, 14.223, 10.905], [12.731, 5.442, 3.198], [8.228, 3.927, 12.91], [4.666, 8.371, 2.923], [7.885, 9.206, 9.272], [1.215, 1.595, 5.398], [0.799, 8.984, 12.208], [4.877, 11.014, 3.118], [4.001, 4.229, 6.323], [7.519, 5.421, 9.564], [12.735, 4.259, 1.046], [2.618, 13.225, 13.751], [0.531, 6.126, 9.345]], "Si": [[7.222, 2.784, 6.839], [11.513, 13.038, 6.247], [9.676, 10.766, 11.975], [1.241, 13.402, 6.117], [5.658, 1.138, 13.566], [0.426, 12.215, 9.408], [3.199, 10.107, 15.018], [11.993, 2.051, 0.541], [15.109, 0.528, 14.574], [12.886, 9.05, 1.565], [0.229, 5.299, 6.129], [14.436, 2.523, 13.609], [2.68, 11.621, 6.384], [6.733, 6.827, 6.203], [5.686, 4.241, 0.336], [14.518, 12.801, 7.366], [7.333, 13.163, 11.551], [10.695, 8.582, 2.381], [3.347, 1.477, 13.001], [9.218, 4.131, 0.023], [10.602, 10.344, 14.163], [0.207, 3.093, 11.587]], "Te": [[7.498, 0.541, 5.627], [13.773, 3.736, 4.891], [2.058, 5.798, 4.448], [9.389, 12.232, 7.341], [4.959, 12.17, 5.523], [6.611, 7.56, 10.956], [11.164, 5.689, 14.683], [15.114, 4.35, 0.089], [5.779, 4.926, 13.04], [2.886, 12.061, 1.448], [5.458, 9.024, 0.026], [9.059, 8.796, 0.374], [5.895, 13.708, 13.635], [1.389, 3.987, 7.979], [3.056, 14.698, 11.297], [14.824, 13.412, 13.334], [5.905, 1.764, 0.862], [14.246, 10.463, 10.556], [14.381, 7.413, 2.792], [9.854, 13.358, 11.684], [9.588, 3.305, 7.517], [1.454, 9.694, 5.393], [2.393, 0.871, 0.183], [2.672, 3.663, 11.886], [1.941, 0.157, 7.661], [13.037, 11.028, 6.333], [13.951, 5.124, 11.048], [8.832, 6.964, 7.62], [2.853, 11.584, 8.93], [13.821, 11.289, 2.3], [12.868, 9.229, 14.12], [7.05, 8.338, 4.216], [1.583, 8.308, 0.413], [10.09, 10.324, 4.051], [3.835, 1.941, 4.614], [14.242, 7.16, 7.388], [9.704, 5.047, 11.168], [5.293, 2.613, 8.442], [9.641, 1.965, 1.337], [2.969, 10.712, 12.516], [6.248, 13.805, 9.334], [2.373, 7.527, 10.444], [7.596, 5.411, 1.447], [6.671, 4.498, 5.026], [10.36, 6.448, 3.689], [9.861, 1.1, 9.154], [3.649, 5.272, 1.286], [7.042, 12.416, 2.61], [7.113, 10.65, 11.917], [10.305, 12.631, 0.222], [12.873, 14.711, 7.566], [0.8, 14.45, 3.926], [12.02, 1.972, 13.163], [14.348, 1.275, 10.137], [11.127, 14.234, 4.012], [7.531, 1.586, 11.958], [4.639, 7.215, 7.578], [13.604, 0.336, 1.493], [10.485, 9.149, 10.315]]}}, "run_times": ["melt and quench on a learned NEP in LAMMPS, and an anneal on PET-MAD-S 1.6, 6 runs (100 atoms): 911 to 1,657 s each on 4 vCPUs (AMD EPYC).", "r²SCAN+rVV10 relaxation in VASP, 6 runs (100 atoms): 535 to 2,628 s each on 16 vCPUs (AMD EPYC, Intel Xeon).", "r²SCAN response to a field in VASP, with no result, 2 runs: 86 to 119 s each on 16 vCPUs (AMD EPYC, Intel Xeon).", "r²SCAN+rVV10 elastic constants in VASP, 6 runs (100 atoms): 892 to 1,522 s each on 16 vCPUs (AMD EPYC, Intel Xeon).", "HSE06 levels in VASP, 4 runs (100 atoms): 197 to 262 s each on 16 vCPUs (AMD EPYC).", "r²SCAN optical spectrum in VASP, 4 runs (100 atoms): 642 to 935 s each on 16 vCPUs (AMD EPYC).", "r²SCAN response to a field in VASP, 2 runs (100 atoms): 2,581 to 3,118 s each on 16 vCPUs (AMD EPYC).", "r²SCAN+rVV10 force constants in VASP, 2 runs (100 atoms): 432 to 790 s each on 16 vCPUs (AMD EPYC, Intel Xeon)."]}